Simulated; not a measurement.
{"formula": "La2Ir5Si4", "space_group": "Fmmm", "property": "Mössbauer parameters", "of": {"nucleus": "193Ir"}, "method": {"name": "r²SCAN", "program": "dft", "known_error": "These runs use's own PAW data, which differ from the ground state's."}, "notes": ["Spin–orbit coupling is left out, which can move the gradients at and beside Ir. In our tests it moved some heavy elements' by next to nothing, and Bi's in Bi₂Se₃ by over half.", "Where the asymmetry is near 1, the signs and Vzz's axis say little.", "The line was fitted to shifts from −2.26 to +0.26 mm/s, so one outside that range may be further off."], "values": {"sites": {"Ir1": {"isomer_shift_mm_per_s": 0.03, "quadrupole_splitting_mm_per_s": 1.21, "Vzz_1e21_V_per_m2": 7.72, "asymmetry": 0.29, "Vzz_axis": "along b"}, "Ir2": {"isomer_shift_mm_per_s": -0.09, "quadrupole_splitting_mm_per_s": -2.64, "Vzz_1e21_V_per_m2": -15.1, "asymmetry": 0.93, "Vzz_axis": "at 68° to its shortest bond (to Si)"}, "Ir3": {"isomer_shift_mm_per_s": 0.38, "quadrupole_splitting_mm_per_s": -1.88, "Vzz_1e21_V_per_m2": -12.2, "asymmetry": 0.08, "Vzz_axis": "along a"}}, "mean_isomer_shift_mm_per_s": 0.12}, "structure": {"cell": {"a": 5.656, "b": 9.888, "c": 14.053}, "sites": [["La", "8i", 0, 0, 0.37], ["Ir", "4a", 0, 0, 0], ["Ir", "8e", 0.25, 0.25, 0], ["Ir", "8f", 0.25, 0.25, 0.25], ["Si", "16m", 0, 0.1608, 0.129]], "relaxed_in": "r²SCAN", "starting_structure": "a calculated one from the Alexandria database"}, "ground_state": {"method": "r²SCAN", "program": "dft", "energy_above_hull_meV_per_atom": 89, "magnetic_order": "none"}, "notes_on_the_results": {"notes": ["The parameters are for atoms at rest. Velocities are for the γ ray of 73 keV. The splitting has the sign of eQVzz, for the ground level's tabulated quadrupole moment Q of +751 mb (Stone, IAEA, INDC(NDS)-0833, 2021). A site's number counts its element's sites in the structure's order.", "By Löwdin's projections in the DFT code, Ir1's d orbitals hold 8.05 electrons, and dxy + dx²−y² − (dxz + dyz)/2 − dz² is +0.20, with z along the axis of Vzz; Ir2's d orbitals hold 8.08 electrons, and dxy + dx²−y² − (dxz + dyz)/2 − dz² is −0.03, with z along the axis of Vzz; Ir3's d orbitals hold 8.14 electrons, and dxy + dx²−y² − (dxz + dyz)/2 − dz² is +0.18, with z along the axis of Vzz. These counts move charge from anions to cations, so they compare only between sites with like neighbours, and to about 0.03 electron. A positive imbalance makes Vzz more positive, but uneven p orbitals, which aren't counted, often outweigh it.", "The isomer shift is against Ir metal, from the density at the nucleus by a straight line that is fitted to the measured shifts of 7 sites. So few sites make the known error itself unsure, and five of them are complex ions, which we calculated in salts of our own choice."]}, "run_times": {"this_property": ["r²SCAN single point with electric field gradients (11 atoms, 1,152 k-points): 2.8 min on 4 vCPUs (Intel Xeon).", "r²SCAN single point with electric field gradients on a coarser k-mesh as a check (11 atoms, 480 k-points): 48 s on 4 vCPUs (Intel Xeon).", "r²SCAN single point (11 atoms, 480 k-points): 22 s on 4 vCPUs (AMD EPYC).", "Together these used 16 vCPU-minutes."]}}